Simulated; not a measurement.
{"formula": "SrCaLa2", "space_group": "P4mm", "property": "plasma frequency and Fermi velocity", "method": {"name": "r²SCAN", "program": "The DFT code and BoltzTraP2 26.3.1", "known_error": "In our tests on 28 metals, its plasma frequencies missed the measured ones by 13% in the median and were mostly too high, most of all in the magnets Fe and FeSn, at 1.7 and 2.6 times the measured."}, "notes": ["BoltzTraP2 interpolated the bands from 708 irreducible k-points. The sums over the Fermi surface are at 300 K, without spin–orbit coupling, averaged over magnetic domains. The plasma frequency is Drude's, unscreened. All electrons are taken to have one mean free path λ, which isn't calculated. Correlations that make electrons heavier are left out.", "These are the figures of the magnetic order that is given, and can change much with that order.", "The remaining notes are on the crystal's structure and ground state.", "r²SCAN can give a metal moments that are too large, or that the real one lacks, and can choose the wrong order."], "caution": "The crystal's structure or ground state is in some doubt; see the notes after the results.", "values": {"plasma_frequency_eV": 1.84, "rms_fermi_velocity_1e5_m_per_s": 2.25, "resistivity_times_mean_free_path_1e-16_ohm_m2": 35.5, "lowest_plasma_frequency_eV": 1.68, "highest_plasma_frequency_eV": 1.91, "resistivity_times_mean_free_path_along_best_axis_1e-16_ohm_m2": 32.7, "resistivity_times_mean_free_path_along_worst_axis_1e-16_ohm_m2": 42.7}, "structure": {"cell": {"a": 3.887, "c": 11.481}, "sites": [["Sr", "1a", 0, 0, 0], ["Ca", "1b", 0.5, 0.5, 0.2742], ["La", "1a", 0, 0, 0.5153], ["La", "1b", 0.5, 0.5, 0.7271]], "relaxed_in": "r²SCAN", "starting_structure": "a calculated one from the Alexandria database"}, "ground_state": {"method": "r²SCAN", "program": "dft", "energy_above_hull_meV_per_atom": 50, "magnetic_order": "antiferromagnetic"}, "notes_on_the_results": {"notes": ["The plasma frequency is 1.91 eV in the ab plane and 1.68 along c, with a root mean square of 1.84. On their own k-mesh, these sums have 1.10 states per eV and atom at the Fermi level.", "The resistivity times λ is 32.7 × 10⁻¹⁶ Ω m² in the ab plane and 42.7 along c, with a harmonic mean of 35.5.", "The remaining notes are on the crystal's structure and ground state.", "Relaxing the crystal in its magnetic order failed or led to another order, so its structure is not its own minimum."]}, "run_times": {"this_property": ["r²SCAN single point with band energies, 7 runs (8 atoms, 270 k-points, spin-polarised): from 46 s (bands at 50 k-points) to 1.8 min (bands at 708 k-points) on 16 vCPUs (AMD EPYC), summing to 8.4 min.", "BoltzTraP2, band interpolation and Boltzmann transport, 4 runs (8 atoms): from 3 s (18 bands, 50 irreducible k-points) to 6 s (20 bands, 708 irreducible k-points) on 4 vCPUs (Intel Xeon), summing to 17 s.", "Together these used 2.3 vCPU-hours."]}}